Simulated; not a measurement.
{"formula": "La2Mn2O3Se2", "space_group": "I4/mmm", "property": "vacancy", "of": {"defect": "La vacancy", "charge": 0}, "method": {"name": "r²SCAN supercell, relaxed in a fixed cell", "program": "dft", "known_error": "In 25 pure metals the vacancy's energy was 0.3 eV from the measured one on average and up to 1.1 eV off, and five vacancies other than O's in compounds with a gap were 0.2 to 1.1 eV too low; no alloy or metallic compound was checked, and of magnetic compounds only two oxides, whose O vacancies were 0.3 and 0.9 eV too high."}, "notes": ["It is in an antiferromagnetic supercell of 81 atoms that repeats every 12.3 Å.", "In the compound the chemical potential of La is at most its element's, and wherever it is lower, the vacancy costs less by as much.", "Only the neutral defect was calculated, though in a crystal with a gap a charged one may cost less.", "The remaining notes are on the crystal's structure and ground state.", "r²SCAN can choose the wrong magnetic order, or give one to a crystal that really has none."], "caution": "Some of these results are doubtful; see the notes after them.", "structure": {"cell": {"a": 4.11, "c": 19.154}, "sites": [["La", "4e", 0, 0, 0.1867], ["Mn", "4c", 0, 0.5, 0], ["O", "2a", 0, 0, 0], ["O", "4d", 0, 0.5, 0.25], ["Se", "4e", 0, 0, 0.401]], "relaxed_in": "r²SCAN", "starting_structure": "a calculated one from the Materials Project"}, "values": {"formation_energy_with_its_atom_put_in_its_element_eV": 8.43, "the_same_with_no_atom_moved_eV": 10.86, "element_as": "double hcp La (space group P6_3/mmc)", "change_of_net_moment_muB": null}, "ground_state": {"method": "r²SCAN", "program": "dft", "energy_above_hull_meV_per_atom": 0, "magnetic_order": "antiferromagnetic"}, "notes_on_the_results": {"notes": ["Relaxing moves the nearest atoms: 4 O by 0.28 Å outwards.", "It has no net moment in this cell, where both spins share an odd number of electrons equally, though a lone vacancy would have at least one unpaired. The crystal's gap in r²SCAN is 1.31 eV, and the vacancy leaves 3.0 holes in the valence band or near it. Electrons or holes crowd the band of so small a cell, and an estimate of that, 0.05 eV, has been taken off the energy.", "Many real oxides, nitrides and halides trap a hole on one or two anions beside a cation's vacancy, and a functional without exact exchange tends to spread it. So such a vacancy's empty levels may lie much deeper in the gap, and nothing here shows that it is a shallow acceptor.", "A learned potential (PET-OMat) gave DFT its first guess. It finds the crystal itself ready to distort, which may be its own error, so it didn't look for other minima, and one may be lower. Two further starting structures for DFT had a new bond between two of the vacancy's anions, or one anion moved into the empty site. Those gave no clearly lower form. Also relaxed: the same site from a starting structure with bonded anions, 3.37 eV higher (its largest move is O's 0.71 Å and its shortest new contact is O–O at 1.49 Å).", "The remaining notes are on the crystal's structure and ground state.", "Without a U, the gap in r²SCAN of a compound with moments on an open d shell can be several times too narrow."]}, "run_times": {"this_property": ["The learned potential PET-OMat, relaxations of a supercell with a vacancy (80 atoms, 1 defect position): 78 s on 16 vCPUs (AMD EPYC).", "r²SCAN relaxation in a fixed cell, 4 runs (9 k-points, spin-polarised): from 92 s (81 atoms, 4 steps) to 8.5 min (80 atoms, 16 steps) on 16 vCPUs (AMD EPYC), summing to 15 min.", "r²SCAN single point, 5 runs (80 atoms, spin-polarised): from 58 s to 80 s (both of those: 9 k-points) on 16 vCPUs (AMD EPYC), summing to 5.7 min.", "r²SCAN single point, 2 runs (9 atoms, spin-polarised): 12 s (81 k-points) and 14 s (144 k-points) on 4 vCPUs (AMD EPYC).", "Together these used 6.0 vCPU-hours.", "Its runs, timed or not, include those on the perfect crystal, but not any shared ones behind its element's energy."]}}